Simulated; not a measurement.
{"formula": "Na2VOF4", "space_group": "C2/c", "property": "band gap", "method": {"name": "HSE06, without phonons or spin–orbit coupling", "program": "dft", "known_error": "In our tests on seven magnetic oxides of Ti or V, HSE06's gap was 0.9 to 2.2 eV wider than the measured one."}, "notes": ["Excitations within a partly filled d shell can absorb light far below this gap.", "The remaining notes are on the crystal's structure and ground state.", "r²SCAN+U can choose the wrong magnetic order, or give one to a crystal that really has none.", "A U can give moments to a compound with one d electron that really has none, as it does the metal SrVO₃, and VO₂, whose ions really pair."], "caution": "The crystal's structure or ground state is in some doubt; see the notes after the results.", "values": {"band_gap_eV": 4.34, "gap_type": "direct", "valence_top_at": "Γ", "conduction_bottom_at": "Γ", "least_direct_gap_eV": 4.34, "sizes_of_the_largest_moments_within_atomic_spheres_μB": {"V": 0.73, "O": 0.1}}, "structure": {"cell": {"a": 12.628, "b": 10.198, "c": 6.722, "beta": 107.11}, "sites": [["Na", "8f", 0.1019, 0.1062, 0.1241], ["Na", "8f", 0.1667, 0.4039, 0.0312], ["V", "8f", 0.1347, 0.2626, 0.5818], ["O", "8f", 0.0133, 0.3263, 0.5116], ["F", "8f", 0.0932, 0.0909, 0.4611], ["F", "8f", 0.1544, 0.1877, 0.8494], ["F", "8f", 0.1885, 0.3027, 0.3437], ["F", "8f", 0.2121, 0.4151, 0.7271]], "relaxed_in": "r²SCAN+U (U = 1 eV on V)", "starting_structure": "a calculated one from the Materials Project"}, "ground_state": {"method": "r²SCAN+U", "program": "dft", "energy_above_hull_meV_per_atom": 0, "band_gap_eV": 2.5, "magnetic_order": "ferromagnetic", "kind_of_order_is_decided_in_this_method": false}, "notes_on_the_results": {"notes": ["Both edges belong to the majority spin.", "The remaining notes are on the crystal's structure and ground state.", "The magnetic order is undecided, since the lowest states are too close to rank with confidence.", "The gap depends on the order: in r²SCAN+U and on the same k-points, another state, with opposed spins and no net moment, has a gap that is 0.08 eV wider."]}, "run_times": {"this_property": ["HSE06 single point with band energies (32 atoms, 18 k-points, bands at 4 k-points, spin-polarised): 97 s on 16 vCPUs (AMD EPYC)."]}}